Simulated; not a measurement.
{"material": "amorphous Si₀.₈Mg₀.₂O₁.₈ on SiGe", "family": "amorphous insulators on silicon, germanium and other cubic channels", "design": {"channel": "SiGe", "host": "Si", "guest": "Mg", "share": 0.2, "nitrogen": 0}, "what": "one periodic stack of amorphous Si₀.₈Mg₀.₂O₁.₈ and SiGe(001), with two interfaces", "formula": "Mg10Ge44O106Si84", "method": "A stack is periodic, with two abrupt interfaces on SiGe(001), and has no native oxide, interlayer, hydrogen or fixed charge. The insulator has just enough extra anions to take the electrons of the faces' cut bonds. The channel is an unstrained, ordered cell of eight atoms, and not a random alloy. The insulator was melted and quenched between the faces by the learned potential PET-MAD, with every mass set to 25 u, under restraints that keep the channel whole, its back bonds free of anions, the anions apart and the film unpolarised. Then r²SCAN relaxed it for up to about eight steps at one k-point, with the channel's inner planes held, and lined up the two sides by the potentials at their atoms. The insulator's edges are medians over 6 cells of the glass alone, which PET-MAD quenched and r²SCAN relaxed. They are from PBE0 with 1/ε∞ of exact exchange, in one snapshot of PET-MAD's zero-point and 300 K vibrations. The channel's edges are HSE06's at r²SCAN's lattice, with the valence edge raised as spin–orbit coupling raises r²SCAN's. The code is our DFT code, but for the channel's lattice and spin–orbit shift and the glass's ε∞, which are VASP's.", "check_against_measurements": {"summary": "This method failed its check, against internal photoemission from one group on 12 channels and photoemission from seven groups on silicon. Between channels, a change in the insulator's conduction edge over the channel's valence edge was 0.68 eV off (root mean square), where 0.5 was allowed and predicting no change gives 0.70. A change of insulator was 0.69 eV off for electrons, against 0.64, and 0.87 for holes, against 0.92. Without silica, both were about twice as far off as predicting no change. Against internal photoemission, the conduction edges of insulators other than silica lay 0.5 eV too low on silicon, on average, and 0.5 eV too high on germanium. Barriers for holes were 0.7 eV too high on average, and Al₂O₃'s and HfO₂'s on silicon 0.9 to 2.3 eV too high. Nine of the alloy channels weren't compared, SiGe among them. The channel's gap, which the barrier for electrons subtracts, is unchecked, as are the density, the permittivity and the bonds.", "properties": {}}, "caveats": ["The potential feels no long-range field, and it sets where the ions near the interface end up, and so the interface's dipole. Melting eight pairs again in r²SCAN moved their mean barriers by up to 0.7 eV, and the standard errors leave that out.", "A stack has a gap if r²SCAN gives it over 0.3 eV at its one k-point. The others are averaged in, and the mean is unsound if they are the majority.", "By our own rule, a cell is partly crystallised if its cations' strongest Bragg peak is over half a perfect crystal's. Glassy ones have 0.15 to 0.4 of it, and some lie between.", "The hybrid's gaps of these glasses can miss those of real films by about 2 eV either way. Silica's is 9.9 eV against a measured 8.9 (Afanas'ev and Stesmans, 2000)."], "this_stack": {"electron_barrier_ev": 2.891, "hole_barrier_ev": 4.935, "r2scan_gap_at_one_k_point_ev": 0.292}, "mean_of_all_stacks": {"electron_barrier_ev": 2.839, "hole_barrier_ev": 4.987, "percent_with_a_gap": 90.0}, "partly_crystallised": false, "strongest_bragg_peak_of_the_cations": 0.175, "mean_atom_of_the_channel_faces": {"bonds_to_insulator_anions": 1.938, "bonds_to_insulator_cations": 0.0, "bonds_along_the_face": 0.0, "share_with_under_four_bonds": 0.125}, "largest_force_left_ev_angstrom": 0.151, "quench_ps": 13.8, "structure_from_learned_potential": {"lattice_angstrom": [[11.106, 0.0, 0.0], [0.0, 11.106, 0.0], [0.0, 0.0, 33.716]], "sites_fractional": [["Si", 0.0484, 0.9856, 0.4231], ["Ge", 0.2347, 0.2131, 0.4099], ["Si", 0.0164, 0.5079, 0.3991], ["Ge", 0.1829, 0.6831, 0.4022], ["Si", 0.5395, 0.9484, 0.4364], ["Ge", 0.7971, 0.3193, 0.4191], ["Si", 0.5371, 0.5409, 0.4116], ["Ge", 0.7452, 0.7451, 0.3927], ["Si", 0.1382, 0.3686, 0.3679], ["Ge", 0.3988, 0.0978, 0.3772], ["Si", 0.118, 0.8688, 0.3695], ["Ge", 0.3784, 0.6279, 0.3721], ["Si", 0.6248, 0.3779, 0.375], ["Ge", 0.8722, 0.1481, 0.3746], ["Si", 0.6037, 0.8879, 0.3675], ["Ge", 0.8891, 0.6237, 0.3592], ["Si", 0.006, 0.2511, 0.3291], ["Ge", 0.2529, 0.999, 0.3315], ["Si", 0.0086, 0.7563, 0.3249], ["Ge", 0.2534, 0.5026, 0.329], ["Si", 0.5035, 0.2443, 0.3336], ["Ge", 0.7468, 0.0076, 0.3315], ["Si", 0.4985, 0.7517, 0.3281], ["Ge", 0.7428, 0.4942, 0.328], ["Si", 0.1223, 0.125, 0.2882], ["Ge", 0.3778, 0.375, 0.2882], ["Si", 0.1223, 0.625, 0.2882], ["Ge", 0.3778, 0.875, 0.2882], ["Si", 0.6223, 0.125, 0.2882], ["Ge", 0.8778, 0.375, 0.2882], ["Si", 0.6223, 0.625, 0.2882], ["Ge", 0.8778, 0.875, 0.2882], ["Si", 0.0027, 0.0, 0.2471], ["Ge", 0.2472, 0.25, 0.2471], ["Si", 0.0027, 0.5, 0.2471], ["Ge", 0.2472, 0.75, 0.2471], ["Si", 0.5027, 0.0, 0.2471], ["Ge", 0.7472, 0.25, 0.2471], ["Si", 0.5027, 0.5, 0.2471], ["Ge", 0.7472, 0.75, 0.2471], ["Si", 0.1223, 0.375, 0.2059], ["Ge", 0.3778, 0.125, 0.2059], ["Si", 0.1223, 0.875, 0.2059], ["Ge", 0.3778, 0.625, 0.2059], ["Si", 0.6223, 0.375, 0.2059], ["Ge", 0.8778, 0.125, 0.2059], ["Si", 0.6223, 0.875, 0.2059], ["Ge", 0.8778, 0.625, 0.2059], ["Si", 0.0027, 0.25, 0.1647], ["Ge", 0.2472, 0.0, 0.1647], ["Si", 0.0027, 0.75, 0.1647], ["Ge", 0.2472, 0.5, 0.1647], ["Si", 0.5027, 0.25, 0.1647], ["Ge", 0.7472, 0.0, 0.1647], ["Si", 0.5027, 0.75, 0.1647], ["Ge", 0.7472, 0.5, 0.1647], ["Si", 0.1223, 0.125, 0.1235], ["Ge", 0.3778, 0.375, 0.1235], ["Si", 0.1223, 0.625, 0.1235], ["Ge", 0.3778, 0.875, 0.1235], ["Si", 0.6223, 0.125, 0.1235], ["Ge", 0.8778, 0.375, 0.1235], ["Si", 0.6223, 0.625, 0.1235], ["Ge", 0.8778, 0.875, 0.1235], ["Si", 0.9999, 0.0041, 0.0811], ["Ge", 0.2393, 0.2564, 0.0835], ["Si", 0.9983, 0.5067, 0.0801], ["Ge", 0.2425, 0.7531, 0.0808], ["Si", 0.5042, 0.0007, 0.0822], ["Ge", 0.748, 0.2513, 0.0794], ["Si", 0.5056, 0.5, 0.0833], ["Ge", 0.7454, 0.7547, 0.082], ["Si", 0.1157, 0.3777, 0.0391], ["Ge", 0.377, 0.1329, 0.0471], ["Si", 0.1149, 0.879, 0.0386], ["Ge", 0.386, 0.6309, 0.0438], ["Si", 0.6238, 0.3833, 0.0393], ["Ge", 0.8802, 0.129, 0.0366], ["Si", 0.6249, 0.8814, 0.039], ["Ge", 0.8814, 0.6444, 0.0392], ["Si", 0.0294, 0.2273, 0.9961], ["Ge", 0.2433, 0.023, 0.0038], ["Si", 0.9755, 0.7861, 0.9927], ["Ge", 0.2768, 0.4842, 0.0046], ["Si", 0.4751, 0.2713, 0.006], ["Ge", 0.7615, 0.9924, 0.993], ["Si", 0.517, 0.7398, 0.001], ["Ge", 0.7323, 0.537, 0.9996], ["O", 0.6092, 0.6426, 0.9801], ["Si", 0.2375, 0.2007, 0.5031], ["O", 0.9894, 0.6725, 0.5928], ["O", 0.4614, 0.8825, 0.7093], ["Si", 0.7945, 0.2345, 0.7939], ["Mg", 0.0799, 0.7566, 0.7997], ["O", 0.6589, 0.6164, 0.4058], ["O", 0.2253, 0.6133, 0.6128], ["O", 0.2627, 0.5419, 0.9538], ["O", 0.0167, 0.916, 0.5329], ["O", 0.3373, 0.5679, 0.6788], ["Si", 0.6365, 0.1836, 0.9398], ["O", 0.2971, 0.9977, 0.669], ["O", 0.0707, 0.1987, 0.6587], ["O", 0.1459, 0.3272, 0.8202], ["Si", 0.4805, 0.0705, 0.5168], ["O", 0.9577, 0.4075, 0.8911], ["Mg", 0.8043, 0.4041, 0.9144], ["Si", 0.8227, 0.2922, 0.5127], ["Si", 0.3755, 0.108, 0.8203], ["O", 0.1099, 0.9084, 0.4579], ["Mg", 0.1843, 0.6904, 0.9278], ["O", 0.8642, 0.8152, 0.6417], ["O", 0.3137, 0.0013, 0.9576], ["Si", 0.4744, 0.2658, 0.6383], ["O", 0.0216, 0.9351, 0.6894], ["Si", 0.2699, 0.4528, 0.9145], ["O", 0.8717, 0.5925, 0.6556], ["O", 0.6998, 0.0502, 0.9477], ["O", 0.4864, 0.9425, 0.9067], ["Si", 0.4642, 0.2944, 0.8768], ["Si", 0.4976, 0.83, 0.7523], ["O", 0.4779, 0.5992, 0.6139], ["O", 0.8167, 0.7922, 0.4367], ["O", 0.2827, 0.8148, 0.9089], ["O", 0.7603, 0.3181, 0.469], ["Si", 0.5719, 0.8639, 0.8771], ["Si", 0.7079, 0.1533, 0.6473], ["O", 0.618, 0.899, 0.7712], ["O", 0.5323, 0.6903, 0.7504], ["O", 0.6443, 0.6511, 0.6637], ["O", 0.0245, 0.8052, 0.75], ["O", 0.1645, 0.6715, 0.5404], ["O", 0.4366, 0.802, 0.9674], ["Si", 0.8355, 0.9496, 0.6216], ["O", 0.3176, 0.9829, 0.8359], ["O", 0.5681, 0.1718, 0.6591], ["O", 0.9076, 0.0081, 0.4356], ["O", 0.9832, 0.2686, 0.9531], ["Si", 0.2128, 0.5968, 0.8355], ["O", 0.8498, 0.1556, 0.5177], ["Si", 0.8681, 0.6832, 0.6179], ["O", 0.9237, 0.2446, 0.8126], ["O", 0.0252, 0.2409, 0.5832], ["O", 0.3761, 0.3664, 0.9893], ["O", 0.3674, 0.7781, 0.6468], ["O", 0.4997, 0.5638, 0.457], ["O", 0.728, 0.2883, 0.9465], ["Si", 0.1124, 0.8888, 0.7221], ["Si", 0.3406, 0.4319, 0.6965], ["O", 0.6289, 0.5393, 0.801], ["Si", 0.6374, 0.2482, 0.5682], ["O", 0.3671, 0.2067, 0.8549], ["Si", 0.6315, 0.011, 0.8043], ["Si", 0.0922, 0.2867, 0.6961], ["O", 0.9471, 0.3698, 0.5206], ["Si", 0.2786, 0.7549, 0.5292], ["O", 0.743, 0.0964, 0.7931], ["O", 0.5899, 0.705, 0.5156], ["O", 0.3989, 0.393, 0.9055], ["O", 0.1825, 0.3103, 0.5286], ["O", 0.7789, 0.9199, 0.5797], ["O", 0.0996, 0.12, 0.4137], ["O", 0.6889, 0.4906, 0.8779], ["O", 0.5812, 0.1588, 0.5348], ["O", 0.3802, 0.8461, 0.7796], ["O", 0.7204, 0.3427, 0.5445], ["Si", 0.0384, 0.3063, 0.9094], ["Mg", 0.4602, 0.5495, 0.7771], ["Si", 0.1686, 0.1163, 0.7683], ["O", 0.0929, 0.0981, 0.8083], ["Si", 0.6037, 0.675, 0.6177], ["O", 0.1372, 0.0973, 0.5004], ["O", 0.5106, 0.8099, 0.4491], ["O", 0.1359, 0.1321, 0.9884], ["O", 0.1757, 0.0658, 0.6041], ["Mg", 0.6851, 0.8244, 0.5414], ["O", 0.403, 0.9901, 0.6016], ["O", 0.8701, 0.8791, 0.978], ["O", 0.9466, 0.0397, 0.6124], ["O", 0.5242, 0.1859, 0.9712], ["O", 0.7913, 0.249, 0.6704], ["O", 0.6584, 0.7706, 0.8964], ["O", 0.9212, 0.4255, 0.4243], ["Si", 0.3521, 0.8432, 0.827], ["Si", 0.0534, 0.1379, 0.6156], ["O", 0.7906, 0.5339, 0.952], ["O", 0.0791, 0.6001, 0.8195], ["O", 0.0469, 0.1919, 0.8789], ["O", 0.7521, 0.0154, 0.6553], ["O", 0.5082, 0.3794, 0.8401], ["O", 0.227, 0.5615, 0.8831], ["O", 0.7918, 0.6887, 0.7232], ["O", 0.7201, 0.1733, 0.5998], ["Si", 0.1215, 0.9525, 0.5051], ["O", 0.3178, 0.5326, 0.8108], ["Si", 0.8271, 0.3371, 0.7066], ["O", 0.3534, 0.6939, 0.4938], ["O", 0.0488, 0.7241, 0.9586], ["O", 0.5658, 0.2098, 0.8967], ["Si", 0.3385, 0.8656, 0.6839], ["O", 0.4821, 0.0399, 0.4693], ["O", 0.2692, 0.2544, 0.4593], ["O", 0.355, 0.1405, 0.5242], ["O", 0.7463, 0.4605, 0.7039], ["O", 0.7155, 0.3249, 0.8196], ["O", 0.2365, 0.7521, 0.8304], ["O", 0.4732, 0.7946, 0.8473], ["O", 0.5334, 0.3098, 0.5962], ["O", 0.7379, 0.6607, 0.5945], ["O", 0.2084, 0.3715, 0.6888], ["O", 0.3744, 0.4285, 0.7429], ["Mg", 0.9002, 0.8188, 0.704], ["Si", 0.7978, 0.9255, 0.4556], ["Si", 0.4957, 0.6938, 0.4814], ["Si", 0.6428, 0.4403, 0.8361], ["O", 0.4455, 0.3704, 0.6694], ["O", 0.7941, 0.2744, 0.7477], ["Si", 0.3034, 0.0632, 0.6264], ["O", 0.6803, 0.9917, 0.4356], ["O", 0.5708, 0.8099, 0.6002], ["O", 0.3478, 0.2002, 0.6298], ["Si", 0.0544, 0.2241, 0.832], ["Mg", 0.8753, 0.0062, 0.5399], ["O", 0.7768, 0.9132, 0.5014], ["Si", 0.0575, 0.3448, 0.551], ["Si", 0.7605, 0.5959, 0.6874], ["O", 0.0847, 0.4681, 0.5745], ["O", 0.303, 0.1673, 0.7819], ["Si", 0.3499, 0.6357, 0.6366], ["O", 0.5091, 0.0897, 0.8024], ["O", 0.117, 0.2115, 0.7365], ["O", 0.1837, 0.9866, 0.7489], ["Si", 0.1167, 0.6068, 0.5805], ["O", 0.3623, 0.7711, 0.5682], ["O", 0.6471, 0.9542, 0.8475], ["O", 0.97, 0.3657, 0.7026], ["Mg", 0.2821, 0.3655, 0.7903], ["Si", 0.3756, 0.8914, 0.9338], ["O", 0.2489, 0.8915, 0.517], ["Mg", 0.6778, 0.622, 0.9189], ["O", 0.1768, 0.3461, 0.9189], ["Si", 0.4556, 0.8758, 0.5791], ["Mg", 0.6931, 0.6676, 0.7703], ["O", 0.5094, 0.9389, 0.5385], ["O", 0.2257, 0.8058, 0.7067]]}, "structure_after_r2scan": {"lattice_angstrom": [[11.106, 0.0, 0.0], [0.0, 11.106, 0.0], [0.0, 0.0, 33.716]], "sites_fractional": [["Si", 0.0681, 0.9689, 0.426], ["Ge", 0.2436, 0.2033, 0.411], ["Si", 0.0064, 0.4952, 0.3995], ["Ge", 0.1886, 0.6798, 0.4033], ["Si", 0.5693, 0.9131, 0.443], ["Ge", 0.8016, 0.3002, 0.4202], ["Si", 0.5474, 0.5307, 0.4138], ["Ge", 0.7548, 0.733, 0.3944], ["Si", 0.1406, 0.3615, 0.3708], ["Ge", 0.4031, 0.0947, 0.3747], ["Si", 0.1254, 0.8633, 0.3682], ["Ge", 0.3868, 0.6253, 0.3753], ["Si", 0.6264, 0.3671, 0.3751], ["Ge", 0.878, 0.1399, 0.3739], ["Si", 0.6083, 0.8803, 0.3741], ["Ge", 0.891, 0.6157, 0.3574], ["Si", 0.0066, 0.2501, 0.3299], ["Ge", 0.2523, 0.0008, 0.3306], ["Si", 0.008, 0.755, 0.3246], ["Ge", 0.2517, 0.5028, 0.331], ["Si", 0.4995, 0.2434, 0.3322], ["Ge", 0.7442, 0.0043, 0.3335], ["Si", 0.4997, 0.7524, 0.3304], ["Ge", 0.7397, 0.4886, 0.328], ["Si", 0.1223, 0.125, 0.2882], ["Ge", 0.3778, 0.375, 0.2882], ["Si", 0.1223, 0.625, 0.2882], ["Ge", 0.3778, 0.875, 0.2882], ["Si", 0.6223, 0.125, 0.2882], ["Ge", 0.8778, 0.375, 0.2882], ["Si", 0.6223, 0.625, 0.2882], ["Ge", 0.8778, 0.875, 0.2882], ["Si", 0.0027, 0.0, 0.2471], ["Ge", 0.2472, 0.25, 0.2471], ["Si", 0.0027, 0.5, 0.2471], ["Ge", 0.2472, 0.75, 0.2471], ["Si", 0.5027, 0.0, 0.2471], ["Ge", 0.7472, 0.25, 0.2471], ["Si", 0.5027, 0.5, 0.2471], ["Ge", 0.7472, 0.75, 0.2471], ["Si", 0.1223, 0.375, 0.2059], ["Ge", 0.3778, 0.125, 0.2059], ["Si", 0.1223, 0.875, 0.2059], ["Ge", 0.3778, 0.625, 0.2059], ["Si", 0.6223, 0.375, 0.2059], ["Ge", 0.8778, 0.125, 0.2059], ["Si", 0.6223, 0.875, 0.2059], ["Ge", 0.8778, 0.625, 0.2059], ["Si", 0.0027, 0.25, 0.1647], ["Ge", 0.2472, 0.0, 0.1647], ["Si", 0.0027, 0.75, 0.1647], ["Ge", 0.2472, 0.5, 0.1647], ["Si", 0.5027, 0.25, 0.1647], ["Ge", 0.7472, 0.0, 0.1647], ["Si", 0.5027, 0.75, 0.1647], ["Ge", 0.7472, 0.5, 0.1647], ["Si", 0.1223, 0.125, 0.1235], ["Ge", 0.3778, 0.375, 0.1235], ["Si", 0.1223, 0.625, 0.1235], ["Ge", 0.3778, 0.875, 0.1235], ["Si", 0.6223, 0.125, 0.1235], ["Ge", 0.8778, 0.375, 0.1235], ["Si", 0.6223, 0.625, 0.1235], ["Ge", 0.8778, 0.875, 0.1235], ["Si", 0.0014, 0.0016, 0.0815], ["Ge", 0.2422, 0.2526, 0.0841], ["Si", 0.9998, 0.5035, 0.0809], ["Ge", 0.2437, 0.7511, 0.082], ["Si", 0.5069, 0.9967, 0.0832], ["Ge", 0.7502, 0.2484, 0.0806], ["Si", 0.5064, 0.4979, 0.084], ["Ge", 0.7484, 0.7507, 0.0826], ["Si", 0.1165, 0.3728, 0.04], ["Ge", 0.3789, 0.1253, 0.048], ["Si", 0.1177, 0.8743, 0.0399], ["Ge", 0.3839, 0.6266, 0.0449], ["Si", 0.625, 0.3781, 0.041], ["Ge", 0.8795, 0.1246, 0.0373], ["Si", 0.6254, 0.8743, 0.04], ["Ge", 0.8822, 0.6369, 0.0396], ["Si", 0.0328, 0.2197, 0.9987], ["Ge", 0.2464, 0.0148, 0.0053], ["Si", 0.9805, 0.7776, 0.9955], ["Ge", 0.2791, 0.4751, 0.007], ["Si", 0.4788, 0.2642, 0.0085], ["Ge", 0.7653, 0.9799, 0.9958], ["Si", 0.5176, 0.7308, 0.0029], ["Ge", 0.7323, 0.5278, 0.0015], ["O", 0.6076, 0.6299, 0.9831], ["Si", 0.2555, 0.1818, 0.5042], ["O", 0.007, 0.6512, 0.599], ["O", 0.4572, 0.8722, 0.7134], ["Si", 0.7939, 0.2171, 0.7948], ["Mg", 0.0729, 0.7385, 0.8049], ["O", 0.6694, 0.6056, 0.4096], ["O", 0.2406, 0.5865, 0.6159], ["O", 0.2651, 0.5289, 0.9555], ["O", 0.0488, 0.8928, 0.535], ["O", 0.3534, 0.5504, 0.682], ["Si", 0.6417, 0.1697, 0.9431], ["O", 0.3014, 0.9821, 0.6695], ["O", 0.0854, 0.1742, 0.6618], ["O", 0.1401, 0.313, 0.8217], ["Si", 0.4972, 0.0481, 0.5173], ["O", 0.9636, 0.3929, 0.8934], ["Mg", 0.8091, 0.3866, 0.9166], ["Si", 0.8404, 0.259, 0.5141], ["Si", 0.3706, 0.0882, 0.8281], ["O", 0.1413, 0.8875, 0.4582], ["Mg", 0.1864, 0.6757, 0.9298], ["O", 0.8808, 0.7942, 0.6475], ["O", 0.3138, 0.9903, 0.9586], ["Si", 0.4918, 0.2469, 0.6398], ["O", 0.017, 0.9267, 0.6958], ["Si", 0.2741, 0.4378, 0.9169], ["O", 0.8857, 0.5731, 0.6615], ["O", 0.7007, 0.0349, 0.9506], ["O", 0.4876, 0.929, 0.9082], ["Si", 0.4647, 0.275, 0.881], ["Si", 0.4917, 0.8164, 0.7559], ["O", 0.4927, 0.5825, 0.6177], ["O", 0.8408, 0.7638, 0.4374], ["O", 0.2848, 0.8001, 0.9105], ["O", 0.7761, 0.2811, 0.4706], ["Si", 0.5712, 0.8442, 0.8799], ["Si", 0.722, 0.1317, 0.6487], ["O", 0.6118, 0.8845, 0.775], ["O", 0.5263, 0.6767, 0.7525], ["O", 0.6578, 0.6301, 0.6679], ["O", 0.0295, 0.7933, 0.755], ["O", 0.1812, 0.6571, 0.5452], ["O", 0.4357, 0.7904, 0.9693], ["Si", 0.8552, 0.9275, 0.6257], ["O", 0.3071, 0.9627, 0.8407], ["O", 0.5831, 0.1517, 0.6614], ["O", 0.9331, 0.9792, 0.4441], ["O", 0.9869, 0.2566, 0.9551], ["Si", 0.2083, 0.5756, 0.8375], ["O", 0.8629, 0.1226, 0.5224], ["Si", 0.8848, 0.663, 0.6235], ["O", 0.9118, 0.2281, 0.8208], ["O", 0.0374, 0.225, 0.5868], ["O", 0.3791, 0.3583, 0.9919], ["O", 0.3735, 0.7599, 0.6507], ["O", 0.5176, 0.5362, 0.4607], ["O", 0.7362, 0.2715, 0.9502], ["Si", 0.1139, 0.8784, 0.7262], ["Si", 0.3536, 0.412, 0.6971], ["O", 0.6125, 0.5292, 0.8057], ["Si", 0.6548, 0.2242, 0.5692], ["O", 0.3634, 0.1822, 0.8642], ["Si", 0.6292, 0.9923, 0.809], ["Si", 0.1077, 0.27, 0.6967], ["O", 0.9664, 0.3357, 0.5204], ["Si", 0.2997, 0.7337, 0.5334], ["O", 0.7358, 0.0819, 0.7964], ["O", 0.6084, 0.6681, 0.5237], ["O", 0.4053, 0.3803, 0.9088], ["O", 0.2013, 0.2852, 0.5329], ["O", 0.8041, 0.8885, 0.5838], ["O", 0.1138, 0.1051, 0.4166], ["O", 0.6856, 0.4614, 0.8791], ["O", 0.5963, 0.1387, 0.5355], ["O", 0.3744, 0.83, 0.7835], ["O", 0.7424, 0.3165, 0.5465], ["Si", 0.0443, 0.2912, 0.9116], ["Mg", 0.4512, 0.5353, 0.7779], ["Si", 0.1733, 0.1048, 0.7714], ["O", 0.0842, 0.0871, 0.8084], ["Si", 0.6186, 0.6571, 0.6219], ["O", 0.1585, 0.0753, 0.5011], ["O", 0.5346, 0.7786, 0.4582], ["O", 0.1412, 0.1273, 0.9912], ["O", 0.1926, 0.0519, 0.6042], ["Mg", 0.7205, 0.7792, 0.5462], ["O", 0.4223, 0.972, 0.6045], ["O", 0.8757, 0.8708, 0.9804], ["O", 0.9659, 0.0173, 0.6156], ["O", 0.5294, 0.1773, 0.9744], ["O", 0.8039, 0.2319, 0.6706], ["O", 0.6495, 0.7465, 0.9005], ["O", 0.9096, 0.4222, 0.426], ["Si", 0.3468, 0.8247, 0.831], ["Si", 0.0696, 0.1192, 0.6176], ["O", 0.7859, 0.5184, 0.9532], ["O", 0.0727, 0.5805, 0.8235], ["O", 0.0529, 0.176, 0.8814], ["O", 0.768, 0.9951, 0.658], ["O", 0.5044, 0.3513, 0.8419], ["O", 0.2301, 0.543, 0.8849], ["O", 0.7964, 0.6677, 0.7287], ["O", 0.7329, 0.1453, 0.6011], ["Si", 0.1496, 0.93, 0.5056], ["O", 0.3094, 0.5123, 0.811], ["Si", 0.8421, 0.314, 0.7079], ["O", 0.3748, 0.6603, 0.5009], ["O", 0.0535, 0.7128, 0.9616], ["O", 0.5719, 0.1963, 0.9001], ["Si", 0.3388, 0.8511, 0.6861], ["O", 0.4977, 0.0128, 0.4702], ["O", 0.2817, 0.2409, 0.461], ["O", 0.3732, 0.1207, 0.5249], ["O", 0.7606, 0.438, 0.7085], ["O", 0.7075, 0.3187, 0.812], ["O", 0.2335, 0.7308, 0.8339], ["O", 0.4711, 0.7787, 0.8499], ["O", 0.5539, 0.2895, 0.5982], ["O", 0.7547, 0.6409, 0.5995], ["O", 0.2223, 0.3538, 0.6868], ["O", 0.3784, 0.4059, 0.7442], ["Mg", 0.903, 0.8023, 0.7098], ["Si", 0.8279, 0.8898, 0.4614], ["Si", 0.5169, 0.6607, 0.4882], ["Si", 0.6348, 0.4198, 0.8367], ["O", 0.4619, 0.3517, 0.6712], ["O", 0.8183, 0.2415, 0.7481], ["Si", 0.3192, 0.0465, 0.627], ["O", 0.7066, 0.9601, 0.4478], ["O", 0.5879, 0.7929, 0.6053], ["O", 0.3648, 0.1826, 0.6316], ["Si", 0.0496, 0.2099, 0.8344], ["Mg", 0.9015, 0.9728, 0.5431], ["O", 0.8167, 0.8616, 0.507], ["Si", 0.0736, 0.3221, 0.5526], ["Si", 0.7725, 0.5742, 0.6922], ["O", 0.0937, 0.45, 0.5745], ["O", 0.304, 0.1517, 0.7894], ["Si", 0.3635, 0.6181, 0.6396], ["O", 0.5052, 0.0671, 0.8119], ["O", 0.1387, 0.2073, 0.7393], ["O", 0.1902, 0.9774, 0.751], ["Si", 0.1318, 0.5858, 0.5835], ["O", 0.3804, 0.7542, 0.5729], ["O", 0.6555, 0.9282, 0.8508], ["O", 0.9842, 0.347, 0.7034], ["Mg", 0.2749, 0.3467, 0.7894], ["Si", 0.3758, 0.8791, 0.9354], ["O", 0.2773, 0.8687, 0.5178], ["Mg", 0.6661, 0.5938, 0.9199], ["O", 0.183, 0.3296, 0.9215], ["Si", 0.4766, 0.8588, 0.5815], ["Mg", 0.6849, 0.6492, 0.7731], ["O", 0.5268, 0.9191, 0.5406], ["O", 0.2232, 0.7947, 0.7085]]}, "definitions": "The barrier for holes is the channel's valence edge less the insulator's, and that for electrons is the insulator's conduction edge less the channel's. By our own rule, the glass's valence edge passes over one filled level for every 20 anions, which in oxides usually puts it 0.2 to 0.7 eV under the highest, and with nitrogen can put it further. Its conduction edge passes over up to as many empty levels that are spread over fewer than ten atoms.", "run_times": ["r²SCAN and HSE06 on the channel's crystal in our DFT code (8 atoms): 40 s on 16 vCPUs (AMD EPYC).", "melt, quench and vibrations of the glass with PET-MAD, 6 runs (112 atoms): 4,597 to 8,632 s each on 4 vCPUs (AMD EPYC).", "r²SCAN relaxation of the glass in our DFT code, 6 runs (112 atoms): 106 to 1,488 s each on 16 vCPUs (AMD EPYC, Intel Xeon).", "levels of the glass in our DFT code, once with HSE06 and twice with dielectric-dependent PBE0, 6 runs (112 atoms): 199 to 477 s each on 16 vCPUs (AMD EPYC, Intel Xeon).", "melt and quench of the insulator on the channel with PET-MAD, 10 runs (244 atoms): 1,240 to 1,732 s each on 16 vCPUs (AMD EPYC).", "r²SCAN relaxation of the stack in our DFT code, 10 runs (244 atoms): 248 to 652 s each on 16 vCPUs (AMD EPYC, Intel Xeon)."]}